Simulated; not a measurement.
{"formula": "Hf6RhBi2", "space_group": "P-62m", "property": "electric field gradients and quadrupole couplings", "method": {"name": "r²SCAN", "program": "dft", "known_error": "In our tests on 74 crystals, 83 quadrupole couplings of various elements lay typically 10% from the measured ones, and within 25% four times in five, though small ones can be far off."}, "notes": ["The gradients are for atoms at rest. Vzz is the tensor's principal value of largest size. A coupling is the size of eQVzz/h, for the isotope's tabulated quadrupole moment Q (Stone, IAEA, INDC(NDS)-0833, 2021, and for Bi arXiv:2503.19488). A site's number counts its element's sites in the structure's order. The gradients are calculated with harder PAW data than usual, which can change the gradients at elements other than Bi by about a tenth.", "Spin–orbit coupling is left out, which can move the gradients at and beside Hf and Bi. In our tests it moved some heavy elements' by next to nothing, and Bi's in Bi₂Se₃ by over half."], "caution": "Some of these results are doubtful; see the notes after them.", "values": {"sites": {"Hf1": {"Vzz_1e21_V_per_m2": 17.2, "asymmetry": 0.72, "isotope": "177Hf", "quadrupole_coupling_size_MHz": 1404, "highest_NQR_line_MHz": 284}, "Hf2": {"Vzz_1e21_V_per_m2": -13.0, "asymmetry": 0.25, "isotope": "177Hf", "quadrupole_coupling_size_MHz": 1062, "highest_NQR_line_MHz": 226}, "Rh": {"Vzz_1e21_V_per_m2": 17.4, "asymmetry": 0.0}, "Bi": {"Vzz_1e21_V_per_m2": -4.98, "asymmetry": 0.0, "Vzz_axis": "along c", "isotope": "209Bi", "quadrupole_coupling_size_MHz": 50.8, "highest_NQR_line_MHz": 8.47}}}, "structure": {"cell": {"a": 7.893, "c": 3.634}, "sites": [["Hf", "3f", 0.3949, 0, 0], ["Hf", "3g", 0.7558, 0, 0.5], ["Rh", "1a", 0, 0, 0], ["Bi", "2d", "1/3", "2/3", 0.5]], "relaxed_in": "r²SCAN", "starting_structure": "a calculated one from the Open Quantum Materials Database"}, "ground_state": {"method": "r²SCAN", "program": "dft", "energy_above_hull_meV_per_atom": 0, "magnetic_order": "none"}, "notes_on_the_results": {"notes": ["By Löwdin's projections, Bi's p orbital along the axis of Vzz holds 1.20 electrons, and the two across it 1.23 each on average. These counts move charge from anions to cations, so they compare only between sites with like neighbours, and to about 0.03 electron. In our tests an imbalance of under 0.2 electron followed the gradient poorly.", "At Hf1, Hf2 and Rh, a coarser mesh of k-points may change the gradient by up to a quarter, or by 0.04 × 10²¹ V/m² where it is small."]}, "run_times": {"this_property": ["r²SCAN single point with electric field gradients (9 atoms, 2,783 k-points, 800 eV cutoff): 90 s on 16 vCPUs (AMD EPYC).", "r²SCAN single point with electric field gradients (9 atoms, 1,152 k-points, 800 eV cutoff): 3.0 min on 4 vCPUs (AMD EPYC).", "r²SCAN single point (9 atoms, 686 k-points): 70 s on 4 vCPUs (AMD EPYC).", "Together these used 41 vCPU-minutes."]}}